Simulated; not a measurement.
{"formula": "Nb2Ru5B2Sb", "space_group": "P4/mbm", "property": "optical response and colour of a metal", "method": {"name": "r²SCAN", "program": "dft", "known_error": "In our tests on 21 metals, its reflectance near 633 nm missed the measured one by 4 percentage points in the median, but by 19 to 28 in copper, TiN and AuAl₂, and in an earlier test by 38 in VN."}, "notes": ["The spectrum is that of independent particles, without local fields or spin–orbit coupling. The free electrons' damping isn't calculated, but taken as 0.1 eV. The transitions between bands are smeared by 0.1 eV, and their lifetimes, which would smooth peaks and dips, are left out.", "A reflectance is a flat surface's at normal incidence, and the colour is that of its mirror reflection in daylight. They and ε are means over polarisations. The film is free-standing and has that mean ε, and the sunlight is AM1.5G. The sphere is far smaller than the wavelength, and a value for a range is a mean over photon energy.", "The lowest plasmon is taken as the first energy at which ε₁ rises through zero with an ε₂ under 2, or under 5 if that zero is sharp. The strongest peak of energy loss can lie far higher. Over 8 eV ε₁ often grazes zero, so the plasmon can be many eV wide, and another zero could have counted. Its energy hasn't been tested against measurement."], "caution": "Some of these results are doubtful; see the notes after them.", "values": {"unscreened_plasma_energy_of_free_electrons_eV": 2.71, "least_unscreened_plasma_energy_over_polarisations_eV": 1.17, "polarisation_of_plasmon_and_onset": "along c", "lowest_plasmon_eV": 23.94, "interband_onset_eV": null, "reflectance_percent": {"450 nm": 54, "550 nm": 54, "633 nm": 55, "650 nm": 54}, "permittivity_at_633_nm": {"ε1": 19, "ε2": 28}, "interband_ε2": {"0.5 eV": 7.3, "0.75 eV": 5.6, "1 eV": 20, "1.25 eV": 30, "1.5 eV": 27, "2 eV": 28, "3 eV": 25, "5 eV": 14}, "colour_CIELAB": {"L*": 79, "a*": -1, "b*": 0, "C*": 1}, "sunlight_absorbed_by_an_opaque_piece_percent": 45, "daylight_through_a_10_nm_film_percent": 14, "width_of_hyperbolic_range_eV": 0.32, "absorption_of_a_small_sphere_in_water_um2_per_um3": {"400 to 700 nm": 7.6, "700 to 1350 nm": 2.4}, "mean_interband_ε2_from_800_to_2500_nm": 18}, "structure": {"cell": {"a": 9.452, "c": 2.986}, "sites": [["Nb", "4g", 0.1756, 0.6756, 0], ["Ru", "2c", 0, 0.5, 0.5], ["Ru", "8j", 0.0703, 0.2199, 0.5], ["B", "4g", 0.3788, 0.8788, 0], ["Sb", "2a", 0, 0, 0]], "relaxed_in": "r²SCAN", "starting_structure": "a guess, made by putting other elements into another crystal's structure, and relaxing or resizing it with learned potentials"}, "ground_state": {"method": "r²SCAN", "program": "dft", "energy_above_hull_meV_per_atom": 0, "magnetic_order": "none"}, "notes_on_the_results": {"notes": ["The free electrons' plasma energy is 2.71 eV (1.2 across c and 4.4 along c). The plasmon is given for light polarised along c, where the crystal conducts best. That polarisation's ε₁ first rises through zero at 0.67 eV, but with an ε₂ of 7.0 that is too damped to count as a plasmon. The lowest zero that is sharp, or has little loss, is the plasmon at 23.94 eV.", "Up to 8 eV, the mean ε₂ of the transitions between bands has local peaks of 30 at 1.2 eV and 29 at 2.4 eV. For light polarised along c, the ε₂ of the transitions between bands is already over 1 at 0.3 eV, the lowest energy that is looked at, so no onset is given. But it falls under 1 higher up. Counting only energies below 5 eV, it stays there longest from 0.39 eV, and that stretch ends at 0.70 eV. A clear window, in which it stays under 1 just above the plasmon, is looked for only where the plasmon lies under 5 eV.", "At 633 nm, depending on the polarisation, it reflects 56% across c and 52% along c, a contrast of 4 points.", "The absorption of a small sphere of it in water has no strong, clear peak between 0.5 and 5 eV, but rises to 40 μm² per μm³ by 5 eV. The sphere's plasmon needs ε₁ near −3.5 and a small ε₂.", "From 0.3 eV, the lowest energy that is looked at, to 0.62 eV the crystal is hyperbolic: ε₁ is negative for one polarisation and positive for another, and in both larger in size than ε₂. The loss matters least at 0.51 eV, where ε is 27 + 11i across c and −34 + 15i along c. Its upper end is set by the negative ε₁, and just beyond it ε is −7.2 + 8.0i along c.", "Its free electrons move almost only along one direction. Such a metal often opens a gap by a Peierls distortion, which needs a larger cell or less symmetry than the relaxation allows."]}, "run_times": {"this_property": ["r²SCAN single point with independent-particle optics (20 atoms, 256 k-points, 284 bands, k·p interpolation between the k-points): 5.4 min on 4 vCPUs (AMD EPYC)."]}}